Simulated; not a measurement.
{"formula": "C24H34N2O2Si2", "space_group": "P-1", "property": "band gap under pressure", "method": {"name": "r²SCAN+rVV10, from cells of slightly less and more volume with the shape and atoms relaxed, at 0 K", "program": "dft", "known_error": "In our tests of r²SCAN on nine mostly stiff crystals without moments, the gap's dE/d ln V was on average 1.0 eV from the measured one and its dE/dP 7 meV per GPa, though a soft crystal's error per GPa can be many times that."}, "notes": ["Its molecules, chains or layers are only weakly bound to one another, so the modulus, and any slope per GPa, is rough.", "The remaining notes are on the crystal's structure and ground state.", "In a crystal of molecules, the gap in r²SCAN+rVV10 was typically 35 to 45% narrower than by G₀W₀ in our tests."], "caution": "Some of these results are doubtful; see the notes after them.", "structure": {"cell": {"a": 6.204, "b": 9.199, "c": 10.544, "alpha": 87.51, "beta": 73.05, "gamma": 82.98}, "sites": [["N", "2i", 0.1983, 0.1046, 0.1152], ["H", "2i", 0.0519, 0.8606, 0.0611], ["H", "2i", 0.024, 0.3784, 0.5541], ["H", "2i", 0.097, 0.2847, 0.8549], ["H", "2i", 0.1345, 0.9467, 0.3424], ["H", "2i", 0.1724, 0.6081, 0.2294], ["H", "2i", 0.1783, 0.4492, -0.0063], ["H", "2i", 0.1876, 0.2227, 0.5961], ["H", "2i", 0.1864, 0.7281, 0.7035], ["H", "2i", 0.2306, 0.0405, 0.7435], ["H", "2i", 0.246, 0.3992, 0.6251], ["H", "2i", 0.2602, 0.6736, 0.535], ["H", "2i", 0.3002, 0.9702, 0.8853], ["H", "2i", 0.3033, 0.8497, 0.5744], ["H", "2i", 0.3429, 0.025, 0.3915], ["H", "2i", 0.4216, 0.8466, 0.1414], ["H", "2i", 0.4547, 0.5715, 0.1299], ["H", "2i", 0.485, 0.7782, 0.2866], ["Si", "2i", 0.4, 0.3376, 0.3884], ["C", "2i", 0.1119, 0.1836, 0.9119], ["C", "2i", 0.1703, 0.2181, 0.0351], ["C", "2i", 0.1945, 0.3345, 0.5565], ["C", "2i", 0.2024, 0.36, 0.061], ["C", "2i", 0.2629, 0.1269, 0.2224], ["C", "2i", 0.272, 0.3825, 0.1716], ["C", "2i", 0.2899, 0.0701, 0.8261], ["C", "2i", 0.2961, 0.9932, 0.305], ["C", "2i", 0.3045, 0.2646, 0.2547], ["C", "2i", 0.3102, 0.7349, 0.6062], ["C", "2i", 0.3229, 0.5271, 0.2102], ["C", "2i", 0.4767, 0.8767, 0.2253], ["O", "2i", 0.3968, 0.5084, 0.3264]], "relaxed_in": "r²SCAN+rVV10", "starting_structure": "a measured one from the Crystallography Open Database"}, "values": {"gap_slope_with_pressure_meV_per_GPa": -71.7, "gap_slope_with_log_volume_eV": 0.79, "least_direct_gap_slope_with_log_volume_eV": 0.79, "hydrostatic_bulk_modulus_GPa": 11.0}, "ground_state": {"method": "r²SCAN+rVV10", "program": "dft", "energy_above_hull_meV_per_atom": 180, "band_gap_eV": 4.1, "magnetic_order": "none"}, "notes_on_the_results": {"notes": ["With 2% less and more volume (steps of 0.02 in ln V), and the shape and atoms relaxed, the pressure changes by +0.24 and −0.20 GPa, which is a bulk modulus of 11.0 GPa. Each 1% of volume changes a by 0.33%, b by 0.27% and c by 0.32%, and the angles too.", "The r²SCAN+rVV10 gap changes by −16 meV when squeezed and by +15 meV when stretched, so dE/d ln V is 0.79 eV and dE/dP is −71.7 meV per GPa.", "The gap stays direct, so the least direct gap has nearly the same slope.", "A slope of under 1 eV in the volume is within the method's error, so even its sign is unsure."]}, "run_times": {"this_property": ["r²SCAN+rVV10 relaxation in a fixed cell, 11 runs (64 atoms, 72 k-points): from 24 s (4 steps) to 2.4 min (10 steps) on 16 vCPUs, summing to 14 min.", "r²SCAN+rVV10 single point with band energies, 3 runs (64 atoms, 20 k-points, bands at 37 k-points): 9 to 15 s each on 16 vCPUs, summing to 39 s.", "Together these used 3.9 vCPU-hours."]}}